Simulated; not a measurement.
{"formula": "VCr2Ru", "space_group": "F-43m", "property": "magnetic ordering temperature, exchange couplings and magnons", "method": {"name": "r²SCAN linear response, with a classical Monte Carlo", "program": "The DFT code and UppASD 6.0.2"}, "notes": ["The spins are turned slightly, with all the electrons free to relax, and the energy is mapped on E = −Σ J e·e over pairs of unit vectors, so a positive J favours parallel spins.", "The Curie–Weiss temperature is much rougher than an ordering temperature, and can have the wrong sign where couplings compete.", "A coupling's neighbours are the number of such pairs that an atom of its first site has, on average.", "An element's sites are numbered as they come in the structure.", "The remaining notes are on the crystal's structure and ground state.", "r²SCAN puts the magnetic metals Cr, Fe and Co too low in energy beside many of their compounds, so one that has been made can seem unstable, most of all where that element is among its competing phases.", "r²SCAN can give a metal moments that are too large, or that the real one lacks, and can choose the wrong order."], "caution": "Some of these results are doubtful; see the notes after them.", "structure": {"cell": {"a": 5.964}, "sites": [["V", "4a", 0, 0, 0], ["Cr", "4b", 0.5, 0.5, 0.5], ["Cr", "4c", 0.25, 0.25, 0.25], ["Ru", "4d", 0.75, 0.75, 0.75]], "relaxed_in": "r²SCAN", "starting_structure": "a calculated one from the Open Quantum Materials Database"}, "values": {"curie_temperature_K": 1910, "mean_field_temperature_K": 2470, "curie_weiss_temperature_K": -3550, "model_keeps_the_order": true, "magnon_bandwidth_meV": 996, "spin_wave_stiffness_meV_Å2": 6860, "exchange_stiffness_pJ_per_m": 53, "mean_spins_with_what_they_induce_μB": {"V": 0.93, "Cr1": 2.46, "Cr2": 2.37}, "chief_couplings": [{"pair": "V–Cr2", "distance_Å": 2.58, "neighbours": 4, "spins": "opposed", "J_meV": -83.8}, {"pair": "Cr1–Cr2", "distance_Å": 2.58, "neighbours": 4, "spins": "opposed", "J_meV": -121.0}, {"pair": "Cr1–Cr2", "distance_Å": 4.95, "neighbours": 12, "spins": "opposed", "J_meV": -11.8}, {"pair": "V–Cr1", "distance_Å": 2.98, "neighbours": 6, "spins": "parallel", "J_meV": 10.4}, {"pair": "Cr1–Cr1", "distance_Å": 4.22, "neighbours": 12, "spins": "parallel", "J_meV": -21.2}, {"pair": "Cr2–Cr2", "distance_Å": 4.22, "neighbours": 12, "spins": "parallel", "J_meV": -12.8}]}, "ground_state": {"method": "r²SCAN", "program": "dft", "energy_above_hull_meV_per_atom": 97, "magnetic_order": "ferrimagnetic"}, "notes_on_the_results": {"notes": ["In this calculation it is a metal. The moment on Ru (0.28 μB) counts as induced, and not as a spin. Induced moments are by Hirshfeld's partitioning.", "All of one atom's couplings add up to: V +465, Cr1 +496, Cr2 +883 meV. In such a sum each counts as positive where it favours this order. The model fades them out between 12 and 24 Å, and each sum is of the faded ones, though the chief couplings are given whole. In the model, parallel spins lie 720 meV per spin above this order, with the structure held.", "In the model this order is stable against every small turn, so no spiral, canting or other order lies lower.", "Pairs with the small moments of V carry 37% of the couplings. Such moments change their size as they turn, which the model leaves out, so the temperatures are rough. In a ferrimagnet the Curie–Weiss temperature describes only the susceptibility far above the transition, and says little about the transition itself.", "The magnons are from linear spin-wave theory without anisotropy. The higher magnons would be broadened by the electrons' spin flips.", "The response is on a k-mesh of 1,728 points, with a smearing of 0.1 eV.", "A metal's distant couplings converge slowly. In our test on 142 metals of up to 16 atoms, by the force theorem, a k-mesh 1.5 times as fine, with the couplings faded out by 36 Å, changed the mean-field temperature by a median 1%. It changed those stiffnesses and magnon speeds that we would give as values by a median 3%, and one in ten by over 14%, and it reversed the order's stability against small turns in 9 of the metals."]}, "run_times": {"this_property": ["r²SCAN single point (4 atoms, 7×7×7 k-mesh, spin-polarised, light settings): 7 s on 4 vCPUs (AMD EPYC).", "r²SCAN single point with exchange couplings (4 atoms, 12×12×12 k-mesh, spin-polarised): 4.2 min on 8 vCPUs (Intel Xeon).", "UppASD, classical Heisenberg Monte Carlo temperature scan with the model's ground state and spin waves (3 spins and 4,910 couplings per cell, supercells of some thousands of spins): 10 min on 4 vCPUs (AMD EPYC).", "Together these used 76 vCPU-minutes."]}}